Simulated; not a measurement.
{"formula": "Sr2IrBiN", "space_group": "P4/mmm", "property": "optical response and colour of a metal", "method": {"name": "r²SCAN+rVV10", "program": "dft", "known_error": "In our tests on 21 metals, its reflectance near 633 nm missed the measured one by 4 percentage points in the median, but by 19 to 28 in copper, TiN and AuAl₂, and in an earlier test by 38 in VN."}, "notes": ["The spectrum is that of independent particles, without local fields or spin–orbit coupling. The free electrons' damping isn't calculated, but taken as 0.1 eV. The transitions between bands are smeared by 0.1 eV, and their lifetimes, which would smooth peaks and dips, are left out.", "The lowest plasmon is taken as the first energy at which ε₁ rises through zero with an ε₂ under 2, or under 5 if that zero is sharp. The strongest peak of energy loss can lie far higher. Over 8 eV ε₁ often grazes zero, so the plasmon can be many eV wide, and another zero could have counted. Its energy hasn't been tested against measurement."], "caution": "Some of these results are doubtful; see the notes after them.", "values": {"unscreened_plasma_energy_of_free_electrons_eV": 4.99, "least_unscreened_plasma_energy_over_polarisations_eV": 2.26, "polarisation_of_plasmon_and_onset": "along c", "lowest_plasmon_eV": 8.19, "interband_onset_eV": null, "reflectance_percent": {"450 nm": 41, "550 nm": 47, "633 nm": 50, "650 nm": 51}, "permittivity_at_633_nm": {"ε1": -1.6, "ε2": 6.1}, "interband_ε2": {"0.5 eV": 23, "0.75 eV": 26, "1 eV": 12, "1.25 eV": 7.5, "1.5 eV": 6.4, "2 eV": 5.6, "3 eV": 8.0, "5 eV": 5.9}, "plasmonic_quality_−ε1/ε2_at_633_nm": 0.27, "colour_CIELAB": {"L*": 74, "a*": 1, "b*": 6, "C*": 6}, "sunlight_absorbed_by_an_opaque_piece_percent": 49, "daylight_through_a_10_nm_film_percent": 46, "width_of_hyperbolic_range_eV": 0.46, "absorption_of_a_small_sphere_in_water_um2_per_um3": {"400 to 700 nm": 22, "700 to 1350 nm": 6.8}, "mean_interband_ε2_from_800_to_2500_nm": 15}, "structure": {"cell": {"a": 5.74, "c": 3.721}, "sites": [["Sr", "2e", 0, 0.5, 0.5], ["Ir", "1a", 0, 0, 0], ["Bi", "1c", 0.5, 0.5, 0], ["N", "1b", 0, 0, 0.5]], "relaxed_in": "r²SCAN+rVV10", "starting_structure": "a calculated one from the Alexandria database"}, "ground_state": {"method": "r²SCAN+rVV10", "program": "dft", "energy_above_hull_meV_per_atom": 67, "magnetic_order": "none"}, "notes_on_the_results": {"notes": ["A reflectance is a flat surface's at normal incidence, and the colour is that of its mirror reflection in daylight. They and ε are means over polarisations. The film is free-standing, and the sunlight is AM1.5G. The sphere is far smaller than the wavelength, and a value for a range is a mean over photon energy.", "The crystal is so anisotropic that the film is calculated from the whole tensor of ε, and not from its mean. The film's value is the daylight that passes through flat grains which are much wider than the wavelength, averaged over all their orientations, for unpolarised light that falls face on. A single crystal 10 nm thick would pass 39 to 54%, depending on its orientation. A film whose grains are far smaller than its thickness would pass 47%, by Bruggeman's effective medium. We haven't tested either model of the grains against a measured film, and grains of a size between them can give a value outside both.", "The free electrons' plasma energy is 4.99 eV (2.3 across c and 8.0 along c). The plasmon is given for light polarised along c, where the crystal conducts best. That polarisation's ε₁ first rises through zero at 4.32 eV, but with an ε₂ of 3.0 that is too damped to count as a plasmon. With such a loss a zero counts only if its width is under a fifth of its energy, and this one's width is 1.45 eV. The lowest zero that is sharp, or has little loss, is the plasmon at 8.19 eV.", "Up to 8 eV, the mean ε₂ of the transitions between bands has local peaks of 29 at 0.6 eV and 8.8 at 3.3 eV. For light polarised along c, the ε₂ of the transitions between bands is already over 1 at 0.3 eV, the lowest energy that is looked at, so no onset is given. A clear window, in which it stays under 1 just above the plasmon, is looked for only where the plasmon lies under 5 eV.", "At 633 nm, by axis, ε is 5.3 + 7.4i across c and −15 + 3.4i along c. Depending on the polarisation, it reflects 31% across c and 90% along c, a contrast of 60 points by the unrounded values.", "Between 0.5 and 5 eV, a small sphere of it in water absorbs with its most prominent peak at 3.96 eV, where its cross-section for each volume is 60 μm² per μm³ and ε is −1.2 + 3.2i for the polarisation that absorbs most. The sphere's plasmon needs ε₁ near −3.5 and a small ε₂.", "From 2.35 eV to 2.81 eV the crystal is hyperbolic: ε₁ is negative for one polarisation and positive for another, and in both larger in size than ε₂. The loss matters least at 2.52 eV, where ε is 7.1 + 6.2i across c and −5.8 + 3.2i along c. Its lower end is set by the positive ε₁, and just beyond it ε is 6.0 + 6.1i across c. Its upper end is set by the negative ε₁, and just beyond it ε is −3.6 + 3.7i along c.", "Its free electrons move almost only along one direction. Such a metal often opens a gap by a Peierls distortion, which needs a larger cell or less symmetry than the relaxation allows."]}, "run_times": {"this_property": ["r²SCAN+rVV10 single point with independent-particle optics (5 atoms, 504 k-points, 252-point k-mesh for the optics, 80 bands, k·p interpolation between the k-points): 46 s on 4 vCPUs (AMD EPYC)."]}}